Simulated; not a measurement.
{"formula": "SnS", "space_group": "Pnma", "property": "point defect", "of": {"defect": "S vacancy"}, "method": {"name": "HSE06 supercell at one k-point, with the atoms held where r²SCAN+rVV10 left them after a search in PBEsol, and corrected for its size", "program": "VASP 6.6.1, with our DFT code for the band gap and the permittivities, our DFT code for the step to the valence-band top, and pydefect 0.10.1 for the correction", "known_error": "Seven anion vacancies' levels were 0.5 eV from measured ones on average. Any check of this hybrid's levels against measurement, here or in the notes, used r²SCAN's step from the supercell's highest filled level to the valence-band top. None was repeated with the hybrid's own step, which is used here. That step is calculated in our DFT code, and is taken to be the same in VASP. At its one k-point the perfect supercell has relaxed to a structure that differs by 0.10 Å (root mean square) from the crystal's own cell. The band edges are that cell's, and the supercell's may differ, so the levels' places in the gap are less sure."}, "notes": ["Charges from +2 to −2 were calculated, in a supercell of 48 atoms whose images lie 9.7 Å apart. There, at one mean-value k-point, away from Γ, VASP relaxed 14 defect structures with PBEsol, and then, with r²SCAN+rVV10, the best at each charge that the defect held. A relaxation stops, often at its first step in the second functional, once it is predicted to gain under 4 meV more in the first or 8 meV in the second, and that gain is counted. One that runs out of steps may have up to 50 meV left. The size correction (after Kumagai and Oba) uses a static permittivity of 23 to 33 by axis.", "Only the nearest neighbours are listed, so longer bonds may be left out."], "caution": "Some of these results are doubtful; see the notes after them.", "values": {"host_band_gap_eV": 1.18, "stable_charges": [2, 0, -2], "further_charges_may_be_stable": true, "transition_levels": [{"charges": "+2/0", "above_valence_band_eV": 0.53, "below_conduction_band_eV": 0.65}, {"charges": "0/-2", "above_valence_band_eV": 1.14, "below_conduction_band_eV": 0.04}]}, "structure": {"cell": {"a": 11.176, "b": 3.956, "c": 4.444}, "sites": [["Sn", "4c", 0.1186, 0.25, 0.1289], ["S", "4c", 0.3501, 0.25, 0.0154]], "relaxed_in": "r²SCAN+rVV10", "starting_structure": "a measured one from the Crystallography Open Database"}, "ground_state": {"method": "r²SCAN+rVV10", "program": "our DFT code", "energy_above_hull_meV_per_atom": 0, "magnetic_order": "none"}, "notes_on_the_results": {"notes": ["VASP then ran HSE06 on five of the defect's structures and on the perfect cell, with the atoms held. Those are the states that were stable in r²SCAN or might become so, and the hybrid hasn't tested any other charge. The valence-band top is the perfect cell's highest level, moved by HSE06's own step from its k-point to the true top, and the gap of 1.2 eV is HSE06's by our DFT code. These values leave out spin–orbit coupling, which narrows the ground state's gap by 0.02 eV. The step from the perfect cell's highest filled level to the valence-band top is 0.44 eV, by two HSE06 runs in our DFT code on r²SCAN+rVV10's structures: the perfect supercell at its one k-point, and the crystal's own cell on a k-mesh. Having only one k-point shifts that level, usually downwards through the exact exchange, and counting the step from it cancels that error.", "As the Fermi level rises through the gap, the defect's charge goes from +2 to 0, then −2. (+2/0) lies 0.53 eV above the valence-band top and 0.65 eV below the conduction-band bottom. It takes more than one electron at once, but there the charge +1 lies 0.07 eV higher, so near that a negative U isn't shown. (0/−2) lies 1.14 eV above the valence-band top and 0.04 eV below the conduction-band bottom. It takes more than one electron at once, but there the charge −1 lies 0.07 eV higher, so near that a negative U isn't shown.", "Counting from the valence-band top, the study from r²SCAN+rVV10's energies, in the same gap, has (+2/0) at 0.47 eV; (0/−2) at 1.12 eV.", "At a charge of +2, its 3 nearest Sn (at first 2.64 Å away) move by 0.3 to 0.5 Å outwards. At a charge of 0, its 3 nearest Sn (at first 2.64 Å away) move by up to 0.4 Å outwards and 0.7 Å inwards. At a charge of −2, one Sn atom nearby moves 1.8 Å towards the site, and then has 1 S at 2.73 Å and 3 Sn at 2.94 to 3.32 Å.", "That near the conduction-band bottom, and at so high a charge, (0/−2) may not lie in the gap at all, given the error of the correction for the cell's size.", "The study in r²SCAN has these doubts, which the hybrid hasn't tested. With the Fermi level at the conduction-band bottom, Sn on S's site and a distant vacancy of Sn together cost 0.7 eV less, so there this vacancy may turn into such a pair.", "The remaining notes are on the crystal's structure and ground state.", "At its size, the gap in r²SCAN+rVV10 is typically 20 to 40% too narrow, by our tests, and can be under half the real one."]}, "run_times": {"this_property": ["Our DFT code, r²SCAN single point, 2 runs (8 atoms): 4 s (50 k-points) and 9 s (210 k-points) on 4 vCPUs (Intel Xeon 6975P-C).", "Our DFT code, r²SCAN single point with band energies, 5 runs (8 atoms): from 5 s (50 k-points, bands at 6 k-points) to 11 s (50 k-points, bands at 35 k-points) on 4 vCPUs, summing to 38 s.", "Our DFT code, HSE06 single point with band energies (8 atoms, 72 k-points, bands at 8 k-points): 2.0 min on 16 vCPUs (AMD EPYC).", "Our DFT code, r²SCAN DFPT Γ-point phonons, permittivity and Born charges with their ground state (8 atoms, 120 k-points, 360-point k-mesh for the density and further k-points of its own for the field's response): 6.5 min on 4 vCPUs (Intel Xeon Platinum 8488C).", "pydefect, finite-size charge corrections, 18 runs: 2 to 3 s each on 4 vCPUs (AMD EPYC), summing to 38 s.", "Our DFT code, HSE06 single point of the perfect supercell for the step to the valence-band top (48 atoms, 1 k-point): 14 s on 16 vCPUs (Intel Xeon).", "Our DFT code, HSE06 single point with band edges for the step to the valence-band top (8 atoms, 126 k-points): 14 s on 16 vCPUs (Intel Xeon).", "Its runs, timed or not, include those on the perfect crystal, and the semilocal search for the defect's structures."]}}